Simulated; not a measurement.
{"formula": "Ca3Au2Zn2As4", "space_group": "P-3m1", "property": "Bader charges", "method": {"name": "r²SCAN, with Bader's analysis of the density", "program": "our DFT code", "known_error": "In our tests on over 100 crystals, our DFT code's and VASP's mean charges of an element differed by 0.01 e in the median, and by about 0.3 e at most, in perchlorates, where our DFT code's match a calculation with all the electrons."}, "notes": ["Sites are numbered by element in the order of the structure's list, and are given only where an element's atoms differ by 0.05 e or more.", "A Bader charge is not an oxidation state: in a salt it's usually smaller, and in an alloy it also counts how the atoms share the space.", "Our own script averages the atoms' charges, and gives any maximum of the density on a bond between two like atoms of a non-metal or metalloid to those atoms.", "Electrons between the atoms, as in an electride, count as an atom's unless the density has a maximum there.", "The values leave out spin–orbit coupling."], "caution": "The crystal's structure or ground state is in some doubt; see the notes after the results.", "structure": {"cell": {"a": 4.332, "c": 14.865}, "sites": [["Ca", "1a", 0, 0, 0], ["Ca", "2c", 0, 0, 0.2714], ["Au", "2d", "1/3", "2/3", 0.1365], ["Zn", "2d", "1/3", "2/3", 0.5621], ["As", "2d", "1/3", "2/3", 0.3901], ["As", "2d", "1/3", "2/3", 0.8646]], "relaxed_in": "r²SCAN", "starting_structure": "a calculated one, made by putting other elements into a structure from the Materials Project or the Crystallography Open Database and relaxing it with the learned potential PET-OMat"}, "values": {"mean_charges_e": {"Ca": 1.47, "Au": -0.76, "Zn": 0.55, "As": -1.0}, "charges_of_unlike_sites_e": {"As1": -1.27, "As2": -0.72}, "mean_basin_volumes_Å3": {"Ca": 14.0, "Au": 26.2, "Zn": 16.3, "As": 28.7}}, "ground_state": {"method": "r²SCAN", "program": "our DFT code", "energy_above_hull_meV_per_atom": 22, "magnetic_order": "none"}, "notes_on_the_results": {"notes": ["The remaining notes are on the crystal's structure and ground state.", "The ground state's bands, in r²SCAN, touch or overlap only slightly, and that functional can close a real gap."]}, "run_times": {"this_property": ["Our DFT code, r²SCAN single point with Bader charges (11 atoms, 576 k-points): 11 s on 16 vCPUs (AMD EPYC)."]}}